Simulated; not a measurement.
{"formula": "Ag2Au4In", "space_group": "I4/mmm", "property": "orbital make-up of the electronic states", "method": {"name": "r²SCAN, with Löwdin's projections of the states", "program": "our DFT code", "known_error": "In our tests on 61 crystals, our DFT code and VASP agreed within 0.05 eV on a centre and 1 point on a share nine times in ten, but another choice of orbitals often changes a share by 10 to 60% of itself, and typically moves a centre by 0.1 eV, or by 0.3 for an early metal's d and 0.7 for a metal's p."}, "notes": ["Our DFT code projects the states on free atoms' orbitals, made orthogonal by Löwdin's method, and our own script averages over energy, so counts and shares are approximate.", "A shell's centre is the mean energy of the middle 80% of its filled states, over all its element's atoms, and its marks are the means around their 10% and 90% points. Its count includes its share of the bonds, so a formally empty shell has one too.", "Energies are from the Fermi level, and states are counted down to −12 eV, or −17 for In 5s and In 5p. A shell may have gaps between its marks, so its centre is a mean and needn't be a level. Weight in a distant band can pull a mark far out, and the centre too.", "Densities of states are of both spins, and are converged to about 5%, except beside narrow peaks and in dips. Those at the Fermi level are averaged over about 0.1 eV, so beside a steep edge they take in its tail.", "These states are calculated without spin–orbit coupling, which would split Au 5d and In 5p."], "caution": "Some of these results are doubtful; see the notes after them.", "values": {"filled_shells": {"Ag 4d": {"electrons_per_atom": 9.9, "centre_eV": -4.65, "lower_mark_eV": -6.3, "upper_mark_eV": -2.9}, "Au 5d": {"electrons_per_atom": 9.8, "centre_eV": -4.28, "lower_mark_eV": -6.0, "upper_mark_eV": -2.6}, "In 5s": {"electrons_per_atom": 1.6, "centre_eV": -4.89, "lower_mark_eV": -7.9, "upper_mark_eV": -0.7}, "In 5p": {"electrons_per_atom": 2.1, "centre_eV": -3.74, "lower_mark_eV": -6.7, "upper_mark_eV": -0.6}}, "states_at_the_fermi_level_per_eV_per_atom": 0.29, "mean_states_per_eV_per_atom_in_ranges_from_the_fermi_level": {"−1.5 to 0 eV": 0.31, "−0.3 to 0 eV": 0.29, "0 to 0.3 eV": 0.28, "0 to 1.5 eV": 0.29}, "shares_at_the_fermi_level_percent": {"In 5p": 22, "Au 5d": 16, "In 5s": 9, "Ag 4d": 5, "the rest": 49}, "states_at_the_fermi_level_per_eV_per_atom_of_its_element": {"Ag 4d": 0.046, "Au 5d": 0.08, "In 5s": 0.18, "In 5p": 0.43}}, "structure": {"cell": {"a": 6.9, "c": 5.635}, "sites": [["Ag", "4d", 0, 0.5, 0.25], ["Au", "8h", 0.2929, 0.2929, 0], ["In", "2a", 0, 0, 0]], "relaxed_in": "r²SCAN", "starting_structure": "a calculated one from the Alexandria database"}, "ground_state": {"method": "r²SCAN", "program": "our DFT code", "energy_above_hull_meV_per_atom": 83, "magnetic_order": "none"}, "notes_on_the_results": {"notes": ["Within 1.5 eV of the Fermi level the density of states, per eV and atom and averaged over about 0.1 eV, is highest (0.37) at −0.95 eV. Within 1.5 eV of the Fermi level it is lowest (0.26) at +1.35 eV.", "The rest of the states lies in shells that aren't named, such as most elements' outer s, or in no orbital, as between the atoms. At the Fermi level it is so large that the named shells are a poor description. Most metals' empty p shells aren't projected on, so their neighbours' counts and shares take in part of that weight.", "The remaining notes are on the crystal's structure and ground state.", "The crystal's relaxation began in space group C2/m with 7 atoms in the primitive cell, and ended within 0.03 Å of the higher symmetry of space group I4/mmm."]}, "run_times": {"this_property": ["Our DFT code, r²SCAN single point with density of states (7 atoms, 8×8×8 k-mesh, 15×15×15 k-mesh for the density of states): 38 s on 16 vCPUs (Intel Xeon)."]}}